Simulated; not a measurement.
{"formula": "CsMnBr3", "space_group": "P6_3/mmc", "property": "relaxed structure and ground state", "method": {"name": "r²SCANh", "program": "dft", "in_general": "The crystal is relaxed with density functional theory in a plane-wave PAW code, using r²SCANh, a hybrid of r²SCAN with a tenth of exact exchange, with spin. DFT starts from a learned potential's guess (PET-MAD or PET-OMat) where that lies near the starting structure, and from the starting structure too where the guess goes far. A few collinear magnetic orders are tried wherever a moment survives, and the relaxation keeps the starting symmetry unless such an order lowers it. All this is at 0 K, for perfectly ordered crystals, without zero-point energy, spin–orbit coupling, a Hubbard U or long-range dispersion forces. Here r²SCAN relaxes each crystal first and searches its magnetic orders. r²SCANh then relaxes it again on a coarser k-mesh, and its energy is corrected to the usual mesh by the change that r²SCAN shows between the two. That leaves an error of about 2 meV per atom in an insulator, and up to 20 in a metal. Where both functionals give a crystal no moments and a gap of over 0.15 eV, and r²SCAN shows that the coarser mesh displaces its structure, that is corrected in the same way."}, "values": {"volume_Å3_per_atom": 33.22, "density_g_per_cm3": 4.27, "formation_energy_eV_per_atom": -1.711, "band_gap_eV": 4.59, "least_direct_gap_eV": 4.59, "magnetic_order": "antiferromagnetic", "net_spin_moment_μB_per_formula_unit": 0.0, "largest_atomic_spin_moment_μB": 4.53}, "structure": {"cell": {"a": 7.692, "c": 6.483}, "sites": [["Cs", "2c", "1/3", "2/3", 0.25], ["Mn", "2a", 0, 0, 0], ["Br", "6h", 0.8391, 0.6782, 0.25]], "relaxed_in": "r²SCANh", "starting_structure": "a measured one from the Crystallography Open Database", "before_relaxation": {"space_group": "P6_3/mmc", "cell": {"a": 7.618, "c": 6.519}, "sites": [["Cs", "2c", "1/3", "2/3", 0.25], ["Mn", "2a", 0, 0, 0], ["Br", "6h", 0.847, 0.694, 0.25]]}}, "measured": ["Measured at an unlisted temperature: a = 7.618 Å and c = 6.519 Å (Seifert and Dau, Zeitschrift für anorganische und allgemeine Chemie 391, 302, 1972; COD 1532232). The relaxed volume is 1.4% larger. In the measured cell, the relaxed fractional coordinates put every atom within 0.11 Å of its measured place."], "notes_on_the_results": {"notes": ["Relaxed CsMnBr₃: space group P6_3/mmc, 10 atoms in the primitive cell, 33.22 Å³ per atom, 4.27 g/cm³", "Neighbours: Cs has 12 Br (6 at 3.85 and 6 at 3.97 Å) [CsBr₁₂ anticuboctahedron]. Mn has 6 Br at 2.69 Å [MnBr₆ octahedron]. Br has 2 Mn at 2.69 Å (74° apart) and 4 Cs (2 at 3.85 and 2 at 3.97 Å). The shortest Mn–Mn distance is 3.24 Å.", "Formation energy: −1.711 eV per atom, from bcc Cs (space group Im-3m), antiferromagnetic δ-Mn (space group Im-3m, not its usual form) and solid Br₂ (space group Cmce).", "Magnetism: antiferromagnetic, with no net moment. Spins are opposed in all of the Mn–Mn pairs at 3.24 Å. The spins form alternating (102) layers, 2.9 Å apart. The moments within atomic spheres, whose radii are about 0.4 of each atom's shortest bond and so grow with it, are Mn ±4.53 μB. r²SCAN searched the magnetic orders from six collinear starts, and its best with opposed spins was then relaxed in r²SCANh, as were parallel spins. In r²SCANh it lies 26 meV per Mn below them. In r²SCAN itself, the best order with opposed spins lies 32 meV per Mn below parallel spins.", "r²SCAN had relaxed the crystal to 33.13 Å³ per atom.", "Band gap (r²SCANh): 4.59 eV, direct. That is in the zone of the magnetic cell, which is twice as large as the crystal's primitive cell and folds its bands. On this structure r²SCAN's gap is 3.33 eV, and its least direct gap is 3.34 eV."]}, "run_times": {"this_calculation": ["r²SCAN single point, 13 runs (spin-polarised): from 7 s (10 atoms, 3×3×3 k-mesh, light settings) to 16 s (10 atoms, 150 k-points) on 4 vCPUs, summing to 2.4 min.", "r²SCAN single point, 3 runs (20 atoms, spin-polarised): from 12 s (32 k-points, light settings) to 17 s (72 k-points) on 16 vCPUs (Intel Xeon), summing to 44 s.", "r²SCAN relaxation (10 atoms, 36 k-points, spin-polarised, 6 steps): 16 s on 4 vCPUs (AMD EPYC).", "r²SCAN relaxation (20 atoms, 18 k-points, spin-polarised, 5 steps): 8 s on 16 vCPUs (AMD EPYC).", "r²SCANh single point, 2 runs (spin-polarised): 14 s (10 atoms, 12 k-points) and 20 s (20 atoms, 6 k-points) on 16 vCPUs (Intel Xeon).", "PBEsol+U single point, 2 runs (spin-polarised): 5 s (10 atoms, 12 k-points) and 7 s (20 atoms, 4 k-points) on 4 vCPUs (AMD EPYC).", "r²SCANh single point, 2 runs (spin-polarised): 20 s (10 atoms, 12 k-points) and 2.4 min (20 atoms, 6 k-points) on 16 vCPUs.", "r²SCANh relaxation, 2 runs (spin-polarised, 3 steps): 44 s (20 atoms, 6 k-points) and 50 s (10 atoms, 12 k-points) on 16 vCPUs (Intel Xeon).", "r²SCAN single point with band energies, 2 runs (20 atoms, 72 k-points, spin-polarised): 22 s (bands at 19 k-points) and 29 s (bands at 37 k-points) on 16 vCPUs (Intel Xeon).", "r²SCANh single point with band energies (20 atoms, 8 k-points, bands at 4 k-points, spin-polarised): 36 s on 16 vCPUs (AMD EPYC).", "Together these used 2.1 vCPU-hours."]}}